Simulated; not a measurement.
{"formula": "CsAlF4·2H2O", "space_group": "C2/c", "property": "lattice thermal conductivity", "of": {"temperature_K": 300}, "method": {"name": "the phonons' Boltzmann equation with three-phonon, four-phonon and isotope scattering, and wave-like tunnelling between branches, on forces from r²SCAN", "program": "The DFT code, and phono3py 4.13, with our own scripts for the force constants, the four-phonon rates and the isotopes' scattering", "known_error": "In our test of r²SCAN near 300 K on 7 crystals with such strongly damped phonons, it was typically a factor of 1.4 from the measured value, and mostly too low. None of those was a metal or a magnet, or held hydrogen. Our first tests had four-phonon rates from the quartic constants alone. With this record's method, on r²SCAN's or r²SCAN+rVV10's forces from the DFT code, 68 crystals' conductivities near 300 K lay a median of 12% above their measured values, and missed them by a factor of 1.3 on average. Most of those have no molecular ion."}, "notes": ["The crystal is taken as perfectly ordered, and any mixing of its elements on one kind of site, as in a solid solution, would usually lower the conductivity, and greatly if their masses differ widely.", "The conductivity is a mean over directions, for the perfect lattice as it is at 0 K, whether or not that survives to this temperature.", "The force constants were fitted to the forces in 70 randomly displaced supercells, with Born charges found by perturbation theory with r²SCAN.", "The strongest bonds set the cubic forces' share, which says little of a loosely held atom.", "The carriers' medians are weighted by the heat that each mode carries, and that of the free path needn't be the product of the other two. These medians follow whichever modes still carry the heat, so more scattering can raise them.", "Branches are counted from the lowest at each wavevector.", "The phonons' mesh has 210 wavevectors, and a listed mode's share of the heat is that of all its equivalent wavevectors together. The modes nearest Γ also stand for the longer waves that the mesh misses, so their shares, and those of the lowest frequencies, depend on the mesh.", "Tunnelling between branches is in the conductivity, and is left out of the shares of the heat and of the medians.", "Hydrogen's zero-point motion is large, and its effect on the force constants is left out. In our test, r²SCAN gave LiH 1.5 times its measured conductivity, and NaH 3 times a pressed pellet's.", "An element's sites are numbered in the order in which the structure lists them.", "Wavevectors q are in the reciprocal axes of the conventional cell.", "The remaining notes are on the crystal's structure and ground state.", "The gap in r²SCAN is typically 20 to 30% too narrow, by our tests."], "caution": "Some of these results are doubtful; see the notes after them.", "structure": {"cell": {"a": 11.498, "b": 6.65, "c": 8.828, "beta": 123.4}, "sites": [["Cs", "4e", 0, 0.2269, 0.25], ["Al", "4c", 0.25, 0.25, 0], ["O", "8f", 0.1425, 0.3423, 0.7517], ["H", "8f", 0.0548, 0.2731, 0.6623], ["H", "8f", 0.1829, 0.4054, 0.689], ["F", "8f", 0.092, 0.1695, 0.9757], ["F", "8f", 0.2313, 0.4964, 0.0709]], "relaxed_in": "r²SCAN", "starting_structure": "a calculated one from the Materials Project"}, "values": {"conductivity_W_per_m_K": 1.2, "conductivity_by_axis_W_per_m_K": {"a": 1.3, "b": 0.86, "c": 1.2}, "principal_conductivities_W_per_m_K": [0.86, 1.1, 1.6], "isotopically_pure_conductivity_W_per_m_K": 1.2, "conductivity_in_100_nm_grains_W_per_m_K": 1.1, "conductivity_by_axis_within_one_100_nm_grain_W_per_m_K": {"a": 1.2, "b": 0.81, "c": 1.1}, "frequency_below_which_heat_is_carried_in_100_nm_grains_cm-1": {"50%": 52, "90%": 364}, "percent_of_heat_by_the_lowest_three_branches_in_100_nm_grains": 50, "lattice_thermal_diffusivity_mm2_per_s": 0.56, "isochoric_heat_capacity_MJ_per_m3_K": 2.14, "heat_carriers": {"median_free_path_nm": 3.1, "median_speed_km_per_s": 1.7, "median_lifetime_ps": 2.7, "percent_of_heat_capacity_that_carries_half_the_heat": 3.3}, "frequency_below_which_heat_is_carried_cm-1": {"50%": 45, "90%": 358}, "percent_of_heat_by_frequency_cm-1": {"0 to 50": 53, "50 to 100": 10, "100 to 150": 9, "150 to 200": 5, "200 to 250": 2, "250 to 300": 4, "300 to 350": 5, "350 to 400": 4, "400 to 450": 2, "over 450": 5}, "percent_of_heat_by_branch": {"1": 19, "2": 20, "3": 14, "4": 2, "5": 2, "6": 1, "7 to 72": 41}, "modes_that_carry_the_most_heat": [{"branch": 3, "at": "q = (0, 0, 1/5)", "equivalent_wavevectors": 2, "frequency_cm-1": 34, "speed_km_per_s": 3.2, "lifetime_ps": 9.8, "percent_of_heat": 3.4}, {"branch": 2, "at": "q = (1/3, 0, −1/5)", "equivalent_wavevectors": 2, "frequency_cm-1": 24, "speed_km_per_s": 2.5, "lifetime_ps": 14, "percent_of_heat": 3.4}, {"branch": 3, "at": "q = (0, 1/7, 0)", "equivalent_wavevectors": 2, "frequency_cm-1": 25, "speed_km_per_s": 3.4, "lifetime_ps": 9.7, "percent_of_heat": 2.8}, {"branch": 1, "at": "q = (0, 1/7, 1/5)", "equivalent_wavevectors": 4, "frequency_cm-1": 21, "speed_km_per_s": 1.8, "lifetime_ps": 12, "percent_of_heat": 2.1}, {"branch": 2, "at": "q = (0, 1/7, 1/5)", "equivalent_wavevectors": 4, "frequency_cm-1": 26, "speed_km_per_s": 2.3, "lifetime_ps": 6.2, "percent_of_heat": 1.9}, {"branch": 1, "at": "q = (1/3, 0, 0)", "equivalent_wavevectors": 2, "frequency_cm-1": 20, "speed_km_per_s": 1.7, "lifetime_ps": 16, "percent_of_heat": 1.7}, {"branch": 1, "at": "q = (1/3, 1/7, −1/5)", "equivalent_wavevectors": 4, "frequency_cm-1": 20, "speed_km_per_s": 1.7, "lifetime_ps": 9.6, "percent_of_heat": 1.7}, {"branch": 2, "at": "q = (0, 0, 1/5)", "equivalent_wavevectors": 2, "frequency_cm-1": 22, "speed_km_per_s": 2.3, "lifetime_ps": 8.7, "percent_of_heat": 1.6}], "heat_capacity_weighted_anharmonic_linewidth_percent_of_frequency": 5.0, "cubic_forces_at_classical_thermal_displacements_percent_of_harmonic": 20, "four_phonon_percent_of_heat_carrying_phonons_scattering": 11, "tunnelling_percent_of_conductivity": 35}, "ground_state": {"method": "r²SCAN", "program": "dft", "energy_above_hull_meV_per_atom": 0, "magnetic_order": "none"}, "notes_on_the_results": {"notes": ["The isotopes' scattering is by Tamura's formula, with each atom's density of modes from our own sum over 13,888 wavevectors, in place of phono3py's widths.", "The four-phonon rates are our own sum of the golden rule. Beside the quartic constants, their amplitude has the cubic ones in second order, which cancel much of the quartic term where stiff bonds swing.", "Resonances, which the three-phonon rates already count, are subtracted from the four-phonon ones, and a rate that then falls below zero is set to zero.", "The direction of the lowest principal value lies along b.", "The conductivity along a may not be converged, since the mesh of phonons has no more wavevectors along a than the coarser one that checks it.", "The conductivity would be 9% higher without four-phonon scattering, and 1% lower in the relaxation-time approximation.", "Our own correction for the longest sound waves, which phono3py's mesh samples poorly, gives 8% of the conductivity.", "The grains' walls are taken to scatter every phonon. The conductivity in grains includes 0.42 W/(m K) of tunnelling, which was calculated again with the walls' scattering added to the modes' widths. The values by axis within one grain include tunnelling.", "Tunnelling isn't calculated again for the mean values without four-phonon scattering and with one isotope of each element, but is held at 0.42 W/(m K).", "By the fitted force constants, the lowest optical mode at Γ is 54 cm⁻¹, moving the atoms mostly along a, with 86% of its kinetic energy on Cs and 10% on F; and the lowest mode of the waves that double the cell, at q = (1/2, 1/2, 0), is 34 cm⁻¹, with 64% of its kinetic energy on Cs and 25% on F (14% on F2 and 12% on F1). Under 40 cm⁻¹ the fit can be off by tens of cm⁻¹, and can hide a weak instability. A mode can be low because its atoms are heavy, so these shares needn't show which atom is held most loosely.", "At 300 K its phonons are strongly damped. Heat then also shifts their frequencies, which is left out, and can change the value by a third or more.", "A separate calculation of its harmonic spectrum, by frozen waves, found no imaginary mode at its own wavevectors."]}, "run_times": {"this_property": ["Drawing of randomly displaced supercells: 3 s on 4 vCPUs (Intel Xeon).", "r²SCAN single point, 66 runs: from 7 s (72 atoms, 2×2×2 k-mesh) to 23 s (120 atoms, 2×2×2 k-mesh) on 16 vCPUs (AMD EPYC), summing to 13 min.", "r²SCAN single point, 8 runs (72 atoms, 4 k-points): 13 to 16 s each on 4 vCPUs (AMD EPYC), summing to 1.9 min.", "r²SCAN DFPT permittivity and Born charges with their ground state (24 atoms, 36 k-points, further k-points of its own for the field's response): 15 s on 16 vCPUs (AMD EPYC).", "phono3py and our own script, phonon Boltzmann transport with three-phonon scattering and randomly sampled four-phonon processes, after a fit of force constants to given forces (24 atoms, 210 three-phonon q-points): 29 min on 16 vCPUs (AMD EPYC).", "Together these used 11 vCPU-hours."]}}